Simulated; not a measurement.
{"property": "core-level binding energies and their shifts (XPS)", "surface": "hydroxylated monoclinic HfO₂(-111), with 2.3 terminal OH and 2.3 bridging OH per nm²", "species": "XeF2 (xenon difluoride), after a reaction on the surface. It is split into Xe (bonded to the surface's Hf) and 2 × F (bonded to the surface's Hf). Within the adsorbate 2 Xe–F bonds opened. Within the slab 1 O–O bond formed.", "structure_from": "r²SCAN+rVV10 in our DFT code relaxed it, after a search with a learned potential. That search was for the whole adsorbate and met this product on the way, so other products may lie lower, and the barrier to it wasn't calculated. In that functional it lies at -3.61 eV from the clean slab and the free adsorbate.", "series": ["Core levels of the products of the adsorption of fluorinating gases on hydroxylated monoclinic HfO₂(-111), with 2.3 terminal OH and 2.3 bridging OH per nm², changing the gas", "Core levels of the products of the adsorption of XeF2 on hydroxylated crystalline oxides, changing the oxide", "Core levels of the products of the adsorption of XeF2 on hydroxylated HfO₂, changing its form and face", "Core levels of the products of the adsorption of XeF2 on the metals, nitrides and oxides that meet in selective deposition, changing the surface", "Core levels of the products of the adsorption of XeF2 on monoclinic HfO₂(-111), changing how the surface is ended"], "slab": "The slab was cut from the bulk crystal, with 3 trilayers, of which the lowest is held. Water was split on it, at places that were sought with the learned potential PET-MAD and ranked in r²SCAN+rVV10. Its back has the same ending, which is held too. Here its cell has 12 H, 78 O, 36 Hf, Xe and 2 F in all, on 1.31 nm², which makes 0.76 of the added species per nm². A terminal OH can lean over to bridge two Hf at almost no change of energy, so an adsorbate can move it. On the like face of ZrO₂ every OH is bridging.", "definition": "A binding energy is the energy that takes one electron out of that atom's core shell, with the other electrons relaxed and the nuclei held, as in the main line of an X-ray photoelectron spectrum (XPS). It counts from the clean face's vacuum level, with the substrate's own lines held where they are on the clean face, as spectra are aligned in practice. A measured spectrum counts from the sample's Fermi level, and so lies several eV lower, so it's the distances between the lines here, the substrate's included, that compare with one. A shift is this line less the other, so that a positive one is a higher binding energy. Its initial-state part is the change in the depth of the shell's Kohn–Sham level without a hole, and its final-state part is the rest, which is negative where the hole is better screened. Satellites, multiplets and vibrations are left out.", "method": "Plane-wave PAW DFT in VASP 6.6.1, in r²SCAN, HSE06 and PBEsol, all on that one structure, with a cutoff of 450 eV, real-space projectors, Gaussian smearing of 0.05 eV, the Γ point, and the Coulomb kernel cut off across the vacuum. The PAW files are H, O, Hf_sv_GW, Xe_GW and F. Each energy is the difference of two self-consistent total energies, with and without the hole (ΔSCF). The hole is spherical and has no spin, and the rest of the core is frozen. The runs have no spin. The electron leaves the slab. Our own classical correction turns the thin slab, with a hole in every cell, into a thick solid with one hole. It treats the hole as a charge in a layered dielectric (after Komsa and Pasquarello, Phys. Rev. Lett. 110, 095505, 2013), whose permittivity is the slab's own answer to a field in r²SCAN. With a hole the bands' fillings are held, with few or no empty bands, so VASP's warnings of too few bands and of their order are expected. The energy is minimised until a step gains under 3 meV, or for at most 16 steps (twice, if those still gain over 30), in PBEsol from the ground state's orbitals, and then in each other functional from the last one's. That aims at the state which grows out of the ground state, though where the hole pulls an empty level down, electrons can drift into it. Charges are Bader's, from critic2, and count the hole's own. They're only a rough guide to a shift, since a hole makes its atom's basin swell, and the border between two atoms of one element moves easily. So a species' gain of Bader electrons overstates what the hole draws from the slab, most of all where its atom is bonded to the surface. A bond here is a distance within about 0.4 Å of the sum of two covalent radii.", "scale": "The calculation gives only differences, so each functional is made to match one measured line of each element, which no shift depends on: Xe 3d5/2 at 676.7 eV in Xe gas (as given by Schippers et al., 2014); F 1s at 694.31 eV in HF gas (as given by Beach, 1985); Hf 4f7/2 at 14.2 eV from the Fermi level in hafnium (as given by the X-Ray Data Booklet), with HSE06 made to match r²SCAN on HfCl4 gas instead; O 1s at 539.9 eV in H2O gas (as given by Ozaki et al., 2016). ", "known_errors": "Our lab check was on OH, water and small molecules on oxides, half of them on TiO₂. r²SCAN missed 14 measured shifts between two lines of one element in one sample by 0.30 eV on average, or 11% of their mean size (HSE06 by 0.31 eV and PBEsol by 0.29 eV), and by 1.1 at most, and had the right sign in 14 of the 14 of 0.2 eV or more. It missed 4 distances between lines of unlike elements by 0.34 eV on average, or 0.16% (HSE06 by 0.26 eV and PBEsol by 0.53 eV), and by 0.5 at most. That met our own marks. It had no case like this one, with such a species on this sort of substrate, so these values' errors may be larger. A transition metal's own line in a compound is less sure: r²SCAN missed 6 measured shifts of Ti, Cr, Fe and Co between gases by 0.45 eV on average, or 18% (HSE06 by 0.30 eV). The scale of Hf is set in a metallic crystal, and carries over to other materials less well. On such scales r²SCAN's binding energies of gases were off from measurements by -0.1 to +0.1 eV for Sn, -1.2 to -0.3 eV for Ti, -1.1 to -0.3 eV for Cr, +0.3 to +0.4 eV for Fe and +0.2 to +0.9 eV for Co (at most 0.3%), and no other element was tested. A distance between such a line and another element's has that error too, and shifts between like compounds should be surer. On the molecules by which we chose the PAW files, r²SCAN's shifts differed on average from those of all-electron PySCF, whose whole core relaxes, by 0.04 eV for Xe (1%; 2 molecules; 0.05 eV in the final-state part alone), 0.03 eV for F (3%; 8 molecules; 0.01 eV in the final-state part alone), 0.04 eV for Hf (2%; 3 molecules; 0.25 eV in the final-state part alone) and 0.03 eV for O (2%; 8 molecules; 0.05 eV in the final-state part alone). In tests on a few insulators and semiconductors, a line moved by 0.03 eV on average and 0.16 at most with the holes twice as far apart, at the same coverage (21 holes, in PBEsol); by 0.03 eV on average and 0.10 at most with a thicker slab (9 holes, in PBEsol); by 0.01 eV on average and 0.08 at most with a finer k-mesh (15 holes, in PBEsol); by 0.03 eV on average and 0.13 at most with a cutoff of 600 eV and exact projectors (9 holes, in r²SCAN). Between our thin slabs of one compound, the distance of the substrate's own lines from each other varies by up to about 0.4 eV (0.7 in SrTiO₃). No shift of a surface species from a free molecule was checked against measurements, and such a one also has the error of the face's vacuum level. The lines are for this coverage, and include the field of the species in the other cells. In three PBEsol tests outside metals, a quarter of the coverage moved a line by 0.14 to 0.37 eV, or 14 to 27% of the species' change to the vacuum level. A line also depends on its structure: bonds 0.02 Å shorter moved one molecule's Hf 4f by 0.22 eV.", "substrate": {"about": "Its own lines are of a hole on one atom near the clean slab's middle, which is only 5 Å under its outermost atoms, moved by their initial-state shifts to the mean of that element's atoms there.", "binding_energy_eV": {"Hf 4f7/2": {"r²SCAN": 21.33, "HSE06": 21.31, "PBEsol": 20.97}, "O 1s": {"r²SCAN": 535.2, "HSE06": 535.2, "PBEsol": 535.35}}, "standard_deviation_of_those_atoms'_levels_in_r²SCAN_eV": {"Hf": 0.05, "O": 0.21}, "electronic_permittivity_in_the_slab's_middle_in_r²SCAN": 4.5, "change_of_the_vacuum_level_from_the_clean_face's_in_r²SCAN_eV": 0.2}, "lines": [{"line": "Xe 3d5/2", "atom": "Xe1", "which_is": "Xe, bonded to Hf of the surface", "atoms_like_it_with_itself": 1, "bond_lengths_ang": {"surface Hf": [3.5]}, "height_over_the_clean_face's_outermost_heavy_atom_ang": 1.5, "binding_energy_eV": {"r²SCAN": 675.69, "HSE06": 675.66, "PBEsol": 675.62}, "shifts": [{"from": "free XeF2's Xe bonded to 2 F", "eV": {"r²SCAN": -3.93, "HSE06": -4.17, "PBEsol": -3.86}, "initial-state_part_in_r²SCAN_eV": -2.82, "final-state_part_in_r²SCAN_eV": -1.11}], "in_r²SCAN": {"bader_charge_without_and_with_the_hole_e": [0.03, 0.95], "species'_gain_of_bader_electrons_with_the_hole": 0.09, "correction_for_the_hole's_images_already_included_eV": 2.79}}, {"line": "F 1s", "atom": "F2", "which_is": "F, bonded to Hf of the surface", "atoms_like_it_with_itself": 1, "bond_lengths_ang": {"surface Hf": [1.94]}, "height_over_the_clean_face's_outermost_heavy_atom_ang": 0.4, "binding_energy_eV": {"r²SCAN": 688.7, "HSE06": 688.61, "PBEsol": 688.76}, "shifts": [{"from": "free XeF2's F bonded to Xe", "eV": {"r²SCAN": -2.65, "HSE06": -2.61, "PBEsol": -2.7}, "initial-state_part_in_r²SCAN_eV": -1.7, "final-state_part_in_r²SCAN_eV": -0.95}], "in_r²SCAN": {"bader_charge_without_and_with_the_hole_e": [-0.73, 0.02], "species'_gain_of_bader_electrons_with_the_hole": 0.23, "correction_for_the_hole's_images_already_included_eV": 2.5}}, {"line": "F 1s", "atom": "F3", "which_is": "F, bonded to Hf of the surface", "atoms_like_it_with_itself": 1, "bond_lengths_ang": {"surface Hf": [2.04]}, "hydrogen_bonds": ["accepted from O, 1.41 Å from the H"], "height_over_the_clean_face's_outermost_heavy_atom_ang": 0.3, "binding_energy_eV": {"r²SCAN": 689.72, "HSE06": 689.65, "PBEsol": 689.75}, "shifts": [{"from": "free XeF2's F bonded to Xe", "eV": {"r²SCAN": -1.62, "HSE06": -1.57, "PBEsol": -1.71}, "initial-state_part_in_r²SCAN_eV": -0.86, "final-state_part_in_r²SCAN_eV": -0.76}], "in_r²SCAN": {"bader_charge_without_and_with_the_hole_e": [-0.74, 0.01], "species'_gain_of_bader_electrons_with_the_hole": 0.23, "correction_for_the_hole's_images_already_included_eV": 2.5}}, {"line": "Hf 4f7/2", "atom": "Hf4", "which_is": "surface Hf bonded to 6 O, and to Xe of the species", "atoms_like_it_with_itself": 1, "bond_lengths_ang": {"O": [1.99, 2.04, 2.12, 2.13, 2.17, 2.24], "species Xe": [3.5]}, "height_over_the_clean_face's_outermost_heavy_atom_ang": -1.9, "binding_energy_eV": {"r²SCAN": 21.39, "HSE06": 21.37, "PBEsol": 21.04}, "shifts": [{"from": "the substrate's own line", "eV": {"r²SCAN": 0.06, "HSE06": 0.07, "PBEsol": 0.07}, "initial-state_part_in_r²SCAN_eV": -0.02, "final-state_part_in_r²SCAN_eV": 0.08}], "in_r²SCAN": {"bader_charge_without_and_with_the_hole_e": [2.61, 2.75], "correction_for_the_hole's_images_already_included_eV": 2.28}}, {"line": "O 1s", "atom": "O5", "which_is": "surface O bonded to O and 3 Hf", "atoms_like_it_with_itself": 1, "bond_lengths_ang": {"O": [1.49], "Hf": [2.26, 2.38, 2.39]}, "height_over_the_clean_face's_outermost_heavy_atom_ang": -1.3, "doubt": "Its energy was slow to settle, probably as electrons drifted into a level that the hole pulls down. So every functional's value may include some or all of that transfer, and a measured line may be split, or lie higher. ", "binding_energy_eV": {"r²SCAN": 538.08, "HSE06": 538.33, "PBEsol": 538.12}, "shifts": [{"from": "the substrate's own line", "eV": {"r²SCAN": 2.88, "HSE06": 3.14, "PBEsol": 2.77}, "initial-state_part_in_r²SCAN_eV": 2.45, "final-state_part_in_r²SCAN_eV": 0.43}], "in_r²SCAN": {"bader_charge_without_and_with_the_hole_e": [-0.71, -0.42], "correction_for_the_hole's_images_already_included_eV": 2.31}}, {"line": "Hf 4f7/2", "atom": "Hf6", "which_is": "surface Hf bonded to 6 O, and to F of the species", "atoms_like_it_with_itself": 2, "bond_lengths_ang": {"O": [2.12, 2.16, 2.18, 2.18, 2.2, 2.21], "species F": [1.94]}, "height_over_the_clean_face's_outermost_heavy_atom_ang": -1.5, "binding_energy_eV": {"r²SCAN": 21.35, "HSE06": 21.33, "PBEsol": 21.0}, "shifts": [{"from": "the substrate's own line", "eV": {"r²SCAN": 0.03, "HSE06": 0.03, "PBEsol": 0.03}, "initial-state_part_in_r²SCAN_eV": -0.25, "final-state_part_in_r²SCAN_eV": 0.28}], "in_r²SCAN": {"bader_charge_without_and_with_the_hole_e": [2.71, 2.88], "range_of_the_like_atoms'_initial-state_shifts_from_this_one_eV": [0.0, 0.2], "correction_for_the_hole's_images_already_included_eV": 2.31}}, {"line": "O 1s", "atom": "O7", "which_is": "surface O bonded to H, O and Hf", "atoms_like_it_with_itself": 1, "bond_lengths_ang": {"H": [1.04], "O": [1.49], "Hf": [2.23]}, "hydrogen_bonds": ["donated to F, 1.41 Å from the H"], "height_over_the_clean_face's_outermost_heavy_atom_ang": -0.2, "doubt": "Its energy was slow to settle, probably as electrons drifted into a level that the hole pulls down. So every functional's value may include some or all of that transfer, and a measured line may be split, or lie higher. ", "binding_energy_eV": {"r²SCAN": 538.93, "HSE06": 539.18, "PBEsol": 538.86}, "shifts": [{"from": "the substrate's own line", "eV": {"r²SCAN": 3.72, "HSE06": 3.99, "PBEsol": 3.51}, "initial-state_part_in_r²SCAN_eV": 3.24, "final-state_part_in_r²SCAN_eV": 0.48}], "in_r²SCAN": {"bader_charge_without_and_with_the_hole_e": [-0.73, -0.48], "correction_for_the_hole's_images_already_included_eV": 2.34}}], "agreement_of_the_functionals": {"shifts_whose_sign_they_agree_on": 5, "shifts_whose_sign_they_disagree_on": 0, "other_shifts_within_0.1_eV_of_zero_in_one_or_more": 2, "their_mean_span": "0.20 eV, or 9% of the shifts' mean size"}, "clean_face's_top_atoms'_binding_energies_in_r²SCAN_eV": ["O bonded to H and Hf, 0.0 Å deep: 535.96", "Hf bonded to 7 O, 1.9 Å deep: 21.28", "Hf bonded to 7 O, 2.2 Å deep: 21.59", "O bonded to H and 2 Hf, 0.6 Å deep: 536.22", "O bonded to 3 Hf, 1.3 Å deep: 534.75", "O bonded to 3 Hf, 1.2 Å deep: 535.15", "Hf bonded to 6 O, 1.9 Å deep: 21.52", "O bonded to 4 Hf, 2.8 Å deep: 535.51", "O bonded to 3 Hf, 2.0 Å deep: 534.75", "O bonded to 3 Hf, 1.7 Å deep: 535.11", "O bonded to 3 Hf, 3.2 Å deep: 535.19"], "structure": {"about": "In Å, with z along the outward normal. The atoms with lines are numbered, and the rest of the species and the slab's nearest atoms follow.", "cell_ang": [[11.87, 0.0, 0.0], [-4.945, 11.033, 0.0], [0.0, 0.0, 23.0]], "atoms": ["Xe1 0.00 0.00 0.00", "F2 -1.27 -3.36 -1.12", "F3 4.72 0.34 -1.19", "Hf4 -0.66 0.17 -3.43", "O5 4.54 -1.63 -2.79", "Hf6 -0.84 -3.25 -3.01", "O7 3.46 -1.59 -1.77", "H 3.87 -0.79 -1.25", "O -0.57 -0.11 -5.40", "Hf 5.50 0.54 -3.06", "O -1.89 -1.33 -2.78", "O 0.52 -1.65 -3.30", "O -1.06 2.16 -2.84", "O 1.40 0.69 -3.30", "O 0.25 -4.17 -4.64", "O -2.59 -3.22 -4.30", "O -1.73 -5.24 -2.99", "O 1.03 -4.09 -2.21", "Hf 2.39 -1.12 -3.67", "O -2.71 0.62 -4.21", "Hf 5.02 -3.71 -3.51", "H 0.97 -4.37 -1.29", "O 2.95 -3.10 -4.19", "O 4.41 2.40 -2.77", "O 3.72 0.44 -4.30", "O 6.36 -0.62 -4.60", "O 7.24 -0.35 -2.18", "O 6.95 -3.03 -3.26", "H -3.34 -5.33 -0.97", "H 7.75 0.34 -1.70", "Hf -2.38 0.72 -6.28"]}, "run_times": ["the ground state of a slab in VASP, in PBEsol and then r²SCAN and then HSE06, with its answer to a field (129 atoms): 3,671 s on 16 vCPUs (AMD EPYC).", "a core hole of a slab in VASP, in PBEsol and then r²SCAN and then HSE06, 7 runs (129 atoms): 1,634 to 3,181 s each on 16 vCPUs (AMD EPYC, Intel Xeon)."]}